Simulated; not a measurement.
{"property": "adsorption energy", "adsorbate": "NF3", "adsorbate_name": "nitrogen trifluoride", "adsorbate_formula": "F3N", "surface": "α-cristobalite SiO₂(101) with 4.9 single silanols per nm²", "series": ["Adsorption of fluorinating gases on α-cristobalite SiO₂(101) with 4.9 single silanols per nm², changing the gas", "Adsorption of the compounds MF3 on α-cristobalite SiO₂(101) with 4.9 single silanols per nm², changing the central atom M", "Adsorption of NF3 on hydroxylated crystalline oxides, changing the oxide", "Adsorption of NF3 on hydroxylated SiO₂, changing its form and face", "Adsorption of NF3 on the metals, nitrides and oxides that meet in selective deposition, changing the surface", "Adsorption of NF3 on α-cristobalite SiO₂(101), changing how the surface is ended"], "definition": "The energy of the slab with one adsorbate, less those of the relaxed clean slab and the free adsorbate, so that a negative one means binding. It has no zero-point, thermal or spin–orbit term.", "method": "Plane-wave PAW DFT, with a dipole correction and Gaussian smearing of 0.01 eV, extrapolated to none. r²SCAN+rVV10 relaxed the slabs at a cutoff of 570 eV with the Γ point. rev-vdW-DF2, RPBE-D3, HSE06-D3 and ωB97M-V are self-consistent single points on those structures, at 510 eV (570 for ωB97M-V). D3 is the dftd3 library's, with zero damping for RPBE and Becke–Johnson damping for HSE06. The free adsorbate is in a box, at Γ. The DFT code's cutoffs are the middle of a smooth edge, and its single points have its search for lower electronic states. The slab's runs have no spin, and that with the adsorbate was tested for a magnetic state.", "slab": "The slab was cut from the bulk crystal, with two sheets of tetrahedra. Its lowest layers are held at the bulk's places, and their cut bonds are capped with H. Its top was annealed with the learned potential PET-MAD-S 1.6, and r²SCAN+rVV10 then chose among several forms. Its cell has 64 O, 32 Si and 16 H, and one adsorbate on one side, which is 0.61 per nm².", "search": "The learned potential PET-MAD with D3 and another learned potential proposed poses from 208 starts and 48 further moves. DFT took a few steps in 10 trials, and went on to relax 4. The search was for the whole molecule, and didn't look for its reactions, whose products may lie much lower. Starts were put in contact, so a barrier may lie between the gas and a structure here.", "known_errors": "Against 14 measured energies of small molecules on hydroxylated silica, r²SCAN+rVV10 failed our check. It missed them by 0.51 eV on average (95% of their mean), mostly binding too strongly, and changes between like cases by 0.30 eV (326%). The other methods' errors in the energies were 83% in rev-vdW-DF2, 78% in RPBE-D3, 101% in HSE06-D3 and 93% in ωB97M-V. All but one of those cases set a powder against the best site of a small patch of glass, which has deep hollows and strained Si. They leave out additions across a Si–O bond, by a rule made after the first results. On quartz, the one crystal, r²SCAN+rVV10's error was 5%. None of those adsorbates had F. In 76 adsorptions of molecules on silicon and, less often, its oxide and nitride, mostly weak ones, the mean differences from our values corrected to CCSD(T) were 8% (0.05 eV) for r²SCAN+rVV10, 10% for rev-vdW-DF2, 12% for ωB97M-V, 15% for RPBE-D3 and 17% for HSE06-D3. In 70 random cases, two searches that were at least as thorough as this one differed by over 0.05 eV in five (by up to 1.2 eV, or about 50%), and in a sixth only one of them found a minimum with the molecule whole. So a lower structure is missed in a few per cent or more. In 25 cases, 1.3 to 2 times the area moved the energy by 0.02 eV on average (1%), and 0.19 at most. In 27 cases on nine crystalline faces, a slab half as thick again moved it by 0.01 eV on average (1%) and 0.08 at most, but on rutile TiO₂(110) the thickness moved it by up to 0.3 eV (12%).", "adsorption_energy_eV": {"r²SCAN+rVV10": -0.25, "rev-vdW-DF2": -0.18, "RPBE-D3": -0.11, "HSE06-D3": -0.16, "ωB97M-V": -0.24}, "agreement": "The 5 functionals agree on the sign. They span 0.14 eV, or 56% of r²SCAN+rVV10's value.", "in_r²SCAN+rVV10": {"geometry": {"about": "A bond here is a distance within 0.4 Å of the sum of two covalent radii, or 0.3 Å with H.", "binding": "No atom of it is within bonding distance of the surface, and it has no ordinary hydrogen bond.", "pair_that_comes_nearest_to_a_bond_ang": {"adsorbate N to surface Si": 3.38}, "height_of_its_lowest_N_over_the_outermost_O_ang": 0.8, "its_most_changed_bonds_free_and_adsorbed_ang": {"F–N": [[1.381, 1.391], [1.381, 1.377], [1.381, 1.379]]}, "largest_move_in_the_slab_but_for_H_ang": {"O": 0.04}, "shortest_distance_to_its_periodic_images_ang": 10.81}, "parts_of_the_energy_eV": {"straining_the_slab": 0.0, "straining_the_adsorbate": 0.0, "joining_the_two_in_those_shapes": -0.25}, "rVV10's_term_within_the_whole_eV": -0.16, "bader_charges_e": {"net_on_the_adsorbate's_atoms": -0.01}, "dipole_of_the_free_adsorbate_debye": 0.22, "shift_of_the_vacuum_level_on_adsorption_eV": 0.01, "vibrations": {"about": "Harmonic and unscaled. The slab is fixed. Modes against the surface are rough, and those under 100 cm⁻¹ aren't listed.", "free_per_cm": [1048, 856, 853, 647, 484, 484], "adsorbed_per_cm": [1042, 855, 835, 645, 484, 482], "change_of_zero_point_energy_on_adsorption_eV": 0.01}, "structure": {"about": "In Å, from the slab's nearest atom, with z along the outward normal.", "cell_ang": [[12.857, 0.0, 0.0], [-2.052, 12.692, 0.0], [0.0, 0.0, 25.0]], "adsorbate": ["N 3.70 1.49 0.55", "F 4.57 1.28 1.59", "F 2.96 2.57 1.00", "F 2.80 0.45 0.72"], "nearest_atoms_of_the_slab": ["H 0.00 0.00 0.00", "O 5.45 3.74 -0.56", "O 2.28 -0.82 -2.02", "O 3.68 2.69 -2.28", "O 3.25 -2.43 -0.26", "O 1.15 2.50 -1.57", "O 4.87 -0.68 -1.57", "Si 3.60 -1.68 -1.67", "Si 5.22 3.06 -2.03", "O -0.47 0.80 -0.24", "H 6.36 3.70 -0.23", "O 6.04 1.67 -2.14", "Si 2.20 3.29 -2.52", "H 0.97 -2.66 -0.23"]}}, "orbital_levels_from_the_vacuum_eV": {"about": "A thin slab's edges differ from a thick crystal's, and may be those of either face. An empty level within 1.2 eV of the vacuum is left out.", "r²SCAN+rVV10": {"clean_slab_over_the_whole_zone": {"highest_filled": -8.31, "lowest_empty": -1.59}, "free_adsorbate": {"highest_filled": -9.03}, "with_the_adsorbate_on_the_mesh": {"highest_filled": -8.32, "lowest_empty": -1.59, "shares_of_those_on_the_adsorbate": [0.0, 0.05]}}, "HSE06": {"clean_slab_over_the_whole_zone": {"highest_filled": -9.17, "lowest_empty": -1.4}, "free_adsorbate": {"highest_filled": -10.1}, "with_the_adsorbate_on_the_mesh": {"highest_filled": -9.19, "lowest_empty": -1.4, "shares_of_those_on_the_adsorbate": [0.0, 0.05]}}}, "runs_below": "They are those on the slab with its adsorbate, and any that ran out of memory. The references' had like inputs, and are left out with their warnings. The first steps were stopped after six on purpose, which the DFT code can call a failure.", "run_times": ["relaxations with a learned potential, and not DFT (116 atoms): 10 s on one shared H100.", "search for poses with the learned potential PET-MAD-S 1.6.0 and D3 (116 atoms): 1,788 s on 16 vCPUs (AMD EPYC).", "r²SCAN+rVV10 first steps from several poses in the DFT code, 3 runs (116 atoms): 148 to 382 s each on 8 vCPUs (AMD EPYC).", "r²SCAN+rVV10 relaxation, 4 runs (116 atoms): 92 to 198 s each on 8 vCPUs (AMD EPYC).", "r²SCAN+rVV10 forces at displaced structures, for vibrations, in the DFT code (116 atoms): 777 s on 8 vCPUs (AMD EPYC).", "r²SCAN+rVV10 single point, 2 runs (116 atoms): 124 to 165 s each on 8 vCPUs (AMD EPYC).", "rev-vdW-DF2 and RPBE single points (116 atoms): 39 s on 8 vCPUs (AMD EPYC).", "HSE06 single point (116 atoms): 12 s on one H200.", "ωB97M-V single point (116 atoms): 22 s on one H200."]}